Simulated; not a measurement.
{"capacitor": "A film of wurtzite Al₀.₆₇Sc₀.₃₃N (0001), 8 cation planes thick, at the polar bulk's lattice, between Ta-ended TaC(111) electrodes", "model": "It's a periodic stack at 0 K, which starts as one domain with abrupt, coherent interfaces, though the search may move their outermost anions. One slab of the electrode joins the film's top to the next image's bottom, which shorts the capacitor. The cell's area is 27.6 Å², each plane has 3 of the film's cations, and the electrodes are strained onto it. The alloy is one ordered arrangement, with the same composition in every layer, and its rarer cations in zigzag chains of neighbours across the film, so its gap can differ from a random alloy's. Unless a change is named, the film starts stoichiometric, in whole bilayers. Polarisation is counted from the flat, layered form's, so it points to the metal-polar face.", "method": "Plane-wave PAW DFT in VASP 6.6.1 at 520 eV, with 6 irreducible k-points, Gaussian smearing of 0.15 eV and no spin. For each face the learned potential PET-MAD proposed structures, from a basin-hopping search of the registry and the outermost atoms' places, at one orientation of the electrode. The whole stack's atoms and its third cell vector were then relaxed in r²SCAN+rVV10, with PET-MAD proposing the steps. Every other method is a single point on that structure. A barrier is the distance from the Fermi level to the film's band edge, extrapolated to its outermost cations along the straight line of the electrostatic potential at its middle's atoms, whose slope is the field. In a polar (001) fluorite that line is fitted with a tail from each face, which falls to 31% a plane, so its field is the one that the middle would have without the faces' distortions. r²SCAN+rVV10's edges are those of a crystal that repeats the film's middle, on a Γ-centred mesh and without spin–orbit coupling. Each other method's edges are those, moved by its difference from r²SCAN+rVV10 in the bulk. r²SCAN+rVV10, PBEsol, LDA and RPBE, whose gaps are too small, are each self-consistent in the whole stack, as is TASK, whose gap is wider. The values with HSE06's edges keep r²SCAN+rVV10's potential and Fermi level in the stack. The polarisation is the Berry phase of the crystal that repeats the middle, and the displacement field adds the electrons' response to the film's field, by PBEsol's optical permittivity. A layer's offset is null where it lacks a fifth or more of the bulk's anions. A contact is a pair within 1.2 times the sum of its covalent radii, and isn't a bond where anions lie between two metals.", "known_errors": "These ideal interfaces miss our marks against measured ones, which are rough, oxidised and full of defects. Our 52 barriers with HSE06's edges are a mean of 0.6 eV (28%) off, counting three that we couldn't calculate as wholly wrong, and their changes between electrodes 0.47 eV (94%), with 71% of signs right. In GaN the Fermi level always came out too near the valence band, by up to 1.2 eV. In our own tests, HSE06 in the whole stack differed from its edges alone by a mean of 0.15 eV, and by up to 0.7 (25%). An electrode twice as thick moved two stacks' barriers by up to 0.07 eV (3%), and Quantum ESPRESSO matched VASP's PBEsol barriers to a mean of 0.01 eV (under 1%). The barriers' changes on switching also miss our mark. Eight are a mean of 0.7 eV (130%) from measured ones, which is worse than guessing no change. SrRuO₃'s screening length on BaTiO₃ is 2.1 and 3.4 times two measured ones. An electrode twice as thick moved two stacks' changes by 0.05 eV (14 and 10%). Faces of nearly the same energy can have very different barriers, and the search can miss a lower one. Between HfO₂, Hf₀.₅Zr₀.₅O₂ and ZrO₂ on one electrode, beyond the usual shift between those films, 30% of the barriers differed by over 0.25 eV (14% of their mean), and the worst by 2.5 eV, which can reverse the change on switching. So such a difference may come from the face that was found, and not from the film or electrode.", "numerical_checks": "The relaxation took 5 DFT points, and left a largest force of 0.027 eV/Å. A single point with spin ended with moments of up to 0.14 µB, on Ta, and an energy 0.016 eV a cell lower. A finer k-mesh moves PBEsol's barriers by up to 0.014 eV (0.5% of its gap), and the voltage across the film from -1.113 to -1.133 V (by 2%). Spin moves r²SCAN+rVV10's barriers by up to 0.016 eV (0.5% of its gap), and the voltage across the film from -1.234 to -1.240 V (by 0%).", "doubts": ["Some of these results are doubtful; see the notes after them."], "the_film's_bulk": {"lattice": "stress-free", "atoms_in_its_cell": 12, "that_cell's_r²SCAN+rVV10_edges_A": [5.636, 5.657, 4.96], "angles_deg": [90.0, 90.0, 119.9], "gaps_eV": {"r²SCAN+rVV10": 3.28, "PBEsol": 2.8, "LDA": 2.75, "RPBE": 2.94, "TASK": 3.93, "HSE06": 4.2}, "the_polar_phase's_r²SCAN+rVV10_polarisation_across_the_film_uC_per_cm2": 106.3, "its_PBEsol_optical_permittivity": 5.7}, "the_electrodes": {"crystal": "rock-salt TaC", "face": "Ta-ended TaC(111)", "r²SCAN+rVV10_bulk_a_b_c_A": [4.454, 4.454, 4.454], "principal_strains_to_fit_the_film_percent": [3.8, 3.3], "atomic_planes": 7, "atoms_in_its_first_plane": {"Ta": 3}}, "on_switching": {"about": "The downward state is the upward one inverted. Each polarity has its own lowest interfaces, so these include any change in their bonding or registry, which a real electrode may not follow. The effective screening length is ε₀ times the barrier's change over the displacement field's, and is negative where that bonding outweighs the imperfect screening.", "either_electrode": {"electron_barrier_with_the_polarisation_pointing_away_less_towards_it_eV": {"r²SCAN+rVV10": 1.23, "PBEsol": 1.11, "LDA": 1.09, "RPBE": 1.13, "TASK": 1.33, "the_methods_agree_in_sign": "yes", "PBEsol_on_a_finer_k-mesh": 1.13, "r²SCAN+rVV10_with_spin": 1.24}, "r²SCAN+rVV10_effective_screening_length_A": 0.059}}, "polarised_upwards": {"outcome": "It stays polar, with 91% of the bulk's polarisation across its middle.", "between_the_outermost_cation_planes_A": 17.13, "barriers_at_the_bottom_and_top_eV": {"HSE06's edges on r²SCAN+rVV10's line-up": {"for_electrons": [1.22, -0.02], "for_holes": [2.61, 3.85]}, "r²SCAN+rVV10": {"for_electrons": [0.88, -0.35], "for_holes": [2.04, 3.27]}, "PBEsol": {"for_electrons": [0.68, -0.43], "for_holes": [1.75, 2.87]}, "LDA": {"for_electrons": [0.64, -0.45], "for_holes": [1.74, 2.83]}, "RPBE": {"for_electrons": [0.75, -0.38], "for_holes": [1.83, 2.96]}, "TASK": {"for_electrons": [1.17, -0.16], "for_holes": [2.39, 3.72]}, "PBEsol_on_a_finer_k-mesh": {"for_electrons": [0.69, -0.44], "for_holes": [1.74, 2.87]}, "r²SCAN+rVV10_with_spin": {"for_electrons": [0.87, -0.37], "for_holes": [2.05, 3.29]}}, "upward_field_in_the_film_MV_per_cm": {"r²SCAN+rVV10": -7.2, "PBEsol": -6.5, "LDA": -6.3, "RPBE": -6.6, "TASK": -7.7}, "r²SCAN+rVV10_in_the_middle": {"upward_polarisation_of_its_structure_at_no_field_uC_per_cm2": 96.8, "upward_displacement_field_uC_per_cm2": 93.2, "strain_across_the_film_percent": -0.9}, "r²SCAN+rVV10_cation_planes_from_the_bottom": {"height_A": [0.0, 2.47, 4.92, 7.38, 9.83, 12.29, 14.74, 17.13], "cations'_offset_above_their_layer's_anions_A": [0.45, 0.46, 0.45, 0.45, 0.45, 0.45, 0.44, 0.41], "that_offset_in_the_bulk_A": [0.5, 0.5, 0.5, 0.5, 0.5, 0.5, 0.5, 0.5], "states_at_the_Fermi_level_per_eV_and_cation": [0.085, 0.01, 0.0017, 0.00053, 0.0011, 0.004, 0.011, 0.028], "cations'_mean_Bader_charge_e": [2.19, 2.22, 2.23, 2.23, 2.23, 2.23, 2.22, 1.72]}, "r²SCAN+rVV10_interfaces": {"bottom": {"outermost_cations_to_the_electrode's_first_plane_A": 2.57, "that_plane's_buckling_A": 0.03, "outermost_non-metals'_heights_beyond_those_cations_A": {"N": [0.34, 0.51, 0.51]}, "contacts_from_the_film_to_the_electrode": [{"pair": "N–Ta", "per_nm2": 10.9, "shortest_and_mean_A": [2.07, 2.12]}, {"pair": "Sc–Ta", "per_nm2": 10.9, "shortest_and_mean_A": [3.14, 3.15]}, {"pair": "Al–Ta", "per_nm2": 21.7, "shortest_and_mean_A": [3.19, 3.2]}], "Bader_charge_of_the_electrode's_nearer_half_e_per_nm2": 3.45, "outermost_non-metals'_mean_Bader_charges_e": {"N": -2.12}, "search": "Of 192 structures relaxed on PET-MAD, no other was distinct and low enough to try in DFT."}, "top": {"outermost_cations_to_the_electrode's_first_plane_A": 2.2, "that_plane's_buckling_A": 0.02, "outermost_non-metals'_heights_beyond_those_cations_A": {"N": [-0.42, -0.41, -0.39]}, "contacts_from_the_film_to_the_electrode": [{"pair": "N–Ta", "per_nm2": 10.9, "shortest_and_mean_A": [2.58, 2.61]}, {"pair": "Al–Ta", "per_nm2": 21.7, "shortest_and_mean_A": [2.81, 2.82]}, {"pair": "Sc–Ta", "per_nm2": 10.9, "shortest_and_mean_A": [3.06, 3.06]}], "Bader_charge_of_the_electrode's_nearer_half_e_per_nm2": 1.58, "outermost_non-metals'_mean_Bader_charges_e": {"N": -2.23}, "search": "Of 192 structures relaxed on PET-MAD, no other was distinct and low enough to try in DFT."}}, "r²SCAN+rVV10_structure": {"formula": "N24Sc8Al16Ta12C9", "cell_A": [[5.636, 0.0, 0.0], [-2.818, 4.905, 0.0], [0.943, 1.631, 29.288]], "atoms_x_y_z_A": "Ta -2.81 4.90 -4.98; Ta 0.00 3.28 -4.95; Ta 2.82 1.63 -4.95; C 3.75 0.00 -3.71; C -1.87 3.28 -3.70; C 0.94 1.63 -3.69; Ta 1.89 3.30 -2.58; Ta 4.70 1.62 -2.58; Ta 1.86 0.00 -2.55; N -1.01 1.78 -0.51; N 1.80 3.13 -0.51; N 2.04 0.00 -0.34; Sc 2.77 4.90 -0.03; Al 2.84 1.67 0.01; Al 0.02 3.24 0.02; N 2.92 1.78 1.91; N 0.10 3.12 1.92; N 5.51 0.00 2.21; Sc 1.97 0.00 2.40; Al -0.95 1.69 2.50; Al 1.87 3.21 2.51; N 4.60 1.80 4.39; N 1.79 3.11 4.39; N -0.78 4.90 4.61; Sc 2.75 4.90 4.80; Al 0.02 3.22 4.97; Al 2.83 1.68 4.97; N 0.09 3.12 6.86; N 2.91 1.79 6.86; N 5.49 0.00 7.05; Sc -0.88 4.90 7.28; Al -0.95 1.68 7.42; Al 1.87 3.23 7.42; N -1.02 1.78 9.31; N 1.80 3.13 9.31; N 2.02 0.00 9.51; Sc 5.58 0.00 9.76; Al 0.02 3.23 9.87; Al 2.83 1.68 9.87; N 0.09 3.12 11.76; N 2.91 1.78 11.76; N 5.50 0.00 12.00; Sc -0.86 4.90 12.22; Al -0.95 1.69 12.33; Al 1.87 3.21 12.33; N -1.04 1.81 14.21; N 1.78 3.10 14.21; N -0.77 4.90 14.46; Sc 2.73 4.90 14.61; Al 0.03 3.21 14.80; Al 2.84 1.70 14.80; N 0.11 3.10 16.72; N 2.93 1.81 16.72; N 2.65 4.90 16.75; Sc -0.91 4.90 16.93; Al -0.92 1.63 17.23; Al 1.90 3.27 17.23; Ta 0.00 0.00 19.32; Ta 0.01 3.26 19.34; Ta 2.83 1.64 19.34; C 0.95 4.90 20.51; C 0.95 1.63 20.52; C -1.87 3.26 20.52; Ta -0.93 4.89 21.75; Ta -0.93 1.62 21.76; Ta 1.89 3.26 21.76; C 0.01 3.27 23.02; C 2.83 1.63 23.02; C -2.81 4.90 23.02"}}, "notes_on_the_results": {"doubts": ["In this stack, in r²SCAN+rVV10 a band edge at a face is past the Fermi level, so carriers have spilled into the film. "]}, "run_times": ["r²SCAN+rVV10 relaxation of the film's bulk crystal in VASP (12 atoms): 1,844 s on 32 vCPUs (AMD EPYC).", "r²SCAN+rVV10, PBEsol, LDA, RPBE, TASK band edges of the film's bulk crystal in VASP (12 atoms): 82 s on 32 vCPUs (Intel Xeon).", "HSE06 band edges of the film's bulk crystal in VASP (12 atoms): 927 s on 32 vCPUs (AMD EPYC).", "r²SCAN+rVV10 Berry phases and PBEsol optical permittivity of the film's bulk crystal in VASP (12 atoms): 672 s on 32 vCPUs (AMD EPYC).", "r²SCAN+rVV10 relaxation of an electrode's bulk crystal in VASP (8 atoms): 668 s on 16 vCPUs (AMD EPYC).", "search for an interface's structure with the learned potential PET-MAD, 2 runs (45 atoms): 131 to 174 s each on 32 vCPUs (AMD EPYC).", "first relaxation of a capacitor with the learned potential PET-MAD (69 atoms): 11 s on 8 vCPUs (AMD EPYC).", "r²SCAN+rVV10 relaxation of a capacitor in VASP, with steps from PET-MAD (69 atoms): 1,224 s on 32 vCPUs (AMD EPYC).", "r²SCAN+rVV10 single point of a capacitor in VASP, with Bader charges by critic2 (69 atoms): 335 s on 32 vCPUs (Intel Xeon).", "PBEsol, LDA, RPBE single points of a capacitor in VASP (69 atoms): 374 s on 32 vCPUs (Intel Xeon).", "PBEsol single point of a capacitor in VASP (69 atoms): 373 s on 32 vCPUs (Intel Xeon).", "r²SCAN+rVV10 single point of a capacitor with spin in VASP (69 atoms): 1,500 s on 32 vCPUs (AMD EPYC).", "TASK single point of a capacitor in VASP (69 atoms): 356 s on 32 vCPUs (AMD EPYC).", "r²SCAN+rVV10 band edges and Berry phase of a crystal that repeats the film's middle in VASP (12 atoms): 98 s on 32 vCPUs (AMD EPYC)."]}